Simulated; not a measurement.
{"material": "Ru(0001) on SnO₂-ended BaSnO₃(001) (cubic perovskite structure)", "family": "metal films on oxides and halides", "design": {"metal": "Ru(0001)", "substrate": "BaSnO3(001):SnO2"}, "interface": "Ru(0001) on SnO₂-ended BaSnO₃(001) (cubic perovskite structure)", "metal_structure": "hcp", "model": "A clean film on a clean face, at 0 K. It is strained to a common cell with at least six of its atoms to a layer, and never to a smaller one or a multiple of that, even where the two lattices match, so it usually meets the face at many different sites. The work of adhesion is the work to part them, or twice the metal's surface energy if that is less. The contact angle follows from it by the Young–Dupré equation.", "method": "r²SCAN+rVV10 with PAW at 450 eV, in the DFT code. The learned potential PET-MAD searched for the face's reconstruction and the film's placing, and DFT relaxed the lowest that it found, with the ceramic's lower half held and the film's outer layers rigid. There is no dipole correction. Each material's crystal and surface energy, and an insulator's band edges, were calculated once beforehand, and aren't among this design's timed runs.", "check_against_measurements": {"summary": "The work of adhesion was compared with published wetting, mostly read at second hand (Harding 1970, Ogino 1973, Li 1992, Gladkikh 2015, and others). Nearly all is of liquid drops, whose works were divided by 0.78, the median ratio of the liquids' measured tensions to the calculated surface energies. On 46 pairs, changes were 0.73 J/m² off, against 0.84 for predicting none, but changes of substrate alone were no better than predicting none, and Fe, Co and Ni on silica came out about 1 J/m² too low. So the least change is supported only for a change of metal. A single contact angle, fitted to all pairs, does better, at 0.60. Pairs that reacted in the laboratory were left out, though some are allowed here, such as Ti on MgO. The angle was not scored, and the height and the barrier are unchecked. Three pairs that were found later, on Y₂O₃ and BaTiO₃, were missed by 0.4 to 0.6 J/m², and leave those figures nearly as they are. Only 16 of the listed crystals were compared, so the rest are unchecked, as are films of Sb, Bi and compounds.", "properties": {"work of adhesion": {"bar": "missed, with an error in a change of 0.73 J/m² where at most 0.45 was allowed, and 73% of signs right where 80% were needed", "least_change_taken_as_resolved": "0.8 J/m²"}}, "failed": {"a work of adhesion's change between two substrates": "an error in a change of 0.68 J/m², against a bar of 0.45 and 0.60 for predicting no change"}}, "warnings": ["A barrier below about 1 eV may be no barrier at all, since r²SCAN's Fermi level stops near its own conduction edge, which lies up to 0.8 eV below HSE06's."], "caution": "Some of these results are doubtful; see the notes after them.", "work_of_adhesion_J_per_m2": 2.03, "work_to_part_J_per_m2": 2.03, "work_to_part_before_sides_relax_J_per_m2": 2.59, "work_to_part_by_PET_MAD_J_per_m2": 1.43, "given_back_as_sides_relax_J_per_m2": {"film": 0.15, "ceramic": 0.41}, "contact_angle_degrees": 112, "metal_surface_energy_J_per_m2": 3.24, "ceramic_surface_energy_mean_of_both_faces_J_per_m2": 1.4, "first_layer_above_highest_ceramic_atom_angstrom": 2.2, "first_layer_to_nearest_ceramic_atom": {"Ru–Ba": {"least_angstrom": 4.47, "mean_angstrom": 4.77, "film_atoms": 17, "film_atoms_near_the_least": 12, "near_means_within_angstrom": 0.35}, "Ru–O": {"least_angstrom": 2.18, "mean_angstrom": 2.6, "film_atoms": 17, "film_atoms_near_the_least": 10, "near_means_within_angstrom": 0.35}, "Ru–Sn": {"least_angstrom": 2.55, "mean_angstrom": 2.95, "film_atoms": 17, "film_atoms_near_the_least": 9, "near_means_within_angstrom": 0.35}}, "in_the_top_angstrom_of_a_cell_of_the_bare_face": "2 O and 1 Sn", "area_angstrom2": 101.8, "film_principal_strains": [0.0056, -0.0541], "angle_as_laid_between_film_shortest_in_plane_bond_and_face_shortest_repeat_degrees": 10.3, "k_mesh": [3, 3, 1], "electron_barrier_with_HSE06_edges_eV": -0.11, "ceramic_HSE06_gap_on_its_mesh_eV": 2.64, "barrier_range_over_the_middle_atoms_eV": 0.65, "barrier_definition": "The bulk's HSE06 conduction edge, lined up on the electrostatic potential at the slab's middle atoms, less the slab's r²SCAN+rVV10 Fermi level. The range is the span of those atoms' line-ups. That span is between single sites of a thin, relaxed slab, and isn't the mean's error. In 173 test designs the innermost atoms alone moved the mean by at most about 0.25 eV.", "bulk_HSE06_and_r2SCAN_edges_seconds_on_16_CPUs": 5, "structure_relaxed_by_PET_MAD": {"cell_angstrom": [[4.118, 8.237, 0.0], [-8.237, 8.237, 0.0], [0.0, 0.0, 26.01]], "elements": ["Ba", "Ba", "Ba", "Ba", "Ba", "Ba", "O", "O", "O", "O", "O", "O", "Sn", "Sn", "Sn", "Sn", "Sn", "Sn", "O", "O", "O", "O", "O", "O", "O", "O", "O", "O", "O", "O", "Ba", "Ba", "Ba", "Ba", "Ba", "Ba", "O", "O", "O", "O", "O", "O", "Sn", "Sn", "Sn", "Sn", "Sn", "Sn", "O", "O", "O", "O", "O", "O", "O", "O", "O", "O", "O", "O", "Ru", "Ru", "Ru", "Ru", "Ru", "Ru", "Ru", "Ru", "Ru", "Ru", "Ru", "Ru", "Ru", "Ru", "Ru", "Ru", "Ru", "Ru", "Ru", "Ru", "Ru", "Ru", "Ru", "Ru", "Ru", "Ru", "Ru", "Ru", "Ru", "Ru", "Ru", "Ru", "Ru", "Ru", "Ru", "Ru", "Ru", "Ru", "Ru", "Ru", "Ru", "Ru", "Ru", "Ru", "Ru", "Ru", "Ru", "Ru", "Ru", "Ru", "Ru", "Ru", "Ru", "Ru", "Ru", "Ru", "Ru", "Ru", "Ru", "Ru", "Ru", "Ru", "Ru", "Ru", "Ru", "Ru", "Ru", "Ru"], "positions_angstrom": [[0.0, 12.355, 5.596], [-4.118, 8.236, 5.596], [-4.118, 12.355, 5.596], [-4.118, 16.473, 5.596], [0.0, 4.118, 5.596], [0.0, 8.236, 5.596], [-2.059, 6.178, 5.5], [-2.059, 10.296, 5.5], [-6.177, 6.178, 5.5], [-6.177, 10.296, 5.5], [2.059, 6.178, 5.5], [-2.059, 2.06, 5.5], [-2.059, 6.177, 7.538], [-2.059, 10.296, 7.538], [-6.178, 6.177, 7.538], [-6.178, 10.296, 7.538], [2.059, 6.177, 7.538], [-2.059, 2.059, 7.538], [-4.118, 6.177, 7.538], [-4.118, 10.296, 7.538], [-4.118, 14.414, 7.538], [0.0, 2.059, 7.538], [-0.0, 6.177, 7.538], [-0.0, 10.296, 7.538], [-2.059, 4.118, 7.538], [-2.059, 8.237, 7.538], [-2.059, 12.355, 7.538], [-6.178, 8.237, 7.538], [2.059, 4.118, 7.538], [2.059, 8.237, 7.538], [-4.125, 4.145, 9.582], [-4.111, 8.268, 9.632], [-4.085, 12.348, 9.562], [-0.005, 0.011, 9.566], [-0.037, 4.108, 9.574], [0.008, 8.208, 9.595], [-2.034, 6.148, 9.713], [-2.219, 10.33, 9.653], [-6.158, 6.206, 9.644], [-6.191, 10.148, 9.644], [2.068, 6.328, 9.633], [-1.933, 2.011, 9.648], [-2.042, 6.133, 11.749], [-2.022, 10.355, 11.693], [-6.164, 6.279, 11.675], [-6.207, 10.391, 11.675], [2.115, 6.059, 11.67], [-2.143, 1.953, 11.686], [-4.146, 6.053, 11.789], [-4.117, 10.572, 11.866], [-4.053, 14.795, 11.769], [-0.057, 1.602, 11.844], [0.045, 5.971, 11.867], [-0.02, 10.343, 11.211], [-1.796, 3.979, 11.859], [-2.293, 8.261, 11.827], [-2.224, 12.478, 11.828], [-5.85, 8.352, 11.84], [-6.176, 12.35, 11.132], [1.816, 8.094, 11.887], [-7.082, 18.141, 14.202], [-8.024, 20.534, 14.182], [-8.864, 22.919, 14.025], [-2.43, 12.732, 14.002], [-3.547, 15.202, 13.981], [-4.359, 17.69, 13.981], [-5.418, 20.126, 14.043], [-6.327, 22.485, 14.293], [-7.211, 24.882, 14.047], [-1.722, 17.051, 13.988], [-2.693, 19.596, 14.123], [-3.694, 22.026, 14.014], [-4.65, 24.458, 14.182], [-9.667, 18.595, 14.221], [-0.045, 19.07, 13.999], [-1.042, 21.492, 14.125], [-6.117, 15.785, 14.03], [-5.814, 17.191, 16.184], [-6.793, 19.626, 16.217], [-7.822, 22.038, 16.275], [-9.506, 20.118, 16.225], [-2.222, 14.289, 16.08], [-3.182, 16.698, 16.101], [-4.166, 19.123, 16.155], [-5.064, 21.534, 16.227], [-6.098, 24.004, 16.254], [-0.511, 16.21, 16.125], [-1.478, 18.622, 16.128], [-2.463, 21.077, 16.208], [-3.402, 23.487, 16.161], [-8.501, 17.673, 16.308], [-7.091, 26.395, 16.171], [0.232, 20.566, 16.164], [-4.885, 14.772, 16.155], [-7.056, 18.132, 18.382], [-8.024, 20.555, 18.382], [-8.994, 22.978, 18.382], [-2.453, 12.803, 18.382], [-3.422, 15.226, 18.382], [-4.391, 17.648, 18.382], [-5.36, 20.07, 18.382], [-6.329, 22.493, 18.382], [-7.298, 24.916, 18.382], [-1.726, 17.164, 18.382], [-2.695, 19.586, 18.382], [-3.664, 22.009, 18.382], [-4.633, 24.431, 18.382], [-9.72, 18.617, 18.382], [-0.03, 19.102, 18.382], [-0.999, 21.524, 18.382], [-6.086, 15.71, 18.382], [-5.844, 17.164, 20.51], [-6.813, 19.586, 20.51], [-7.782, 22.009, 20.51], [-9.478, 20.071, 20.51], [-2.21, 14.256, 20.51], [-3.18, 16.679, 20.51], [-4.148, 19.102, 20.51], [-5.118, 21.524, 20.51], [-6.086, 23.947, 20.51], [-0.515, 16.195, 20.51], [-1.484, 18.617, 20.51], [-2.453, 21.04, 20.51], [-3.422, 23.462, 20.51], [-8.509, 17.648, 20.51], [-7.056, 26.369, 20.51], [0.212, 20.555, 20.51], [-4.875, 14.741, 20.51]]}, "structure_relaxed_by_DFT": {"cell_angstrom": [[4.118, 8.237, 0.0], [-8.237, 8.237, 0.0], [0.0, 0.0, 26.01]], "elements": ["Ba", "Ba", "Ba", "Ba", "Ba", "Ba", "O", "O", "O", "O", "O", "O", "Sn", "Sn", "Sn", "Sn", "Sn", "Sn", "O", "O", "O", "O", "O", "O", "O", "O", "O", "O", "O", "O", "Ba", "Ba", "Ba", "Ba", "Ba", "Ba", "O", "O", "O", "O", "O", "O", "Sn", "Sn", "Sn", "Sn", "Sn", "Sn", "O", "O", "O", "O", "O", "O", "O", "O", "O", "O", "O", "O", "Ru", "Ru", "Ru", "Ru", "Ru", "Ru", "Ru", "Ru", "Ru", "Ru", "Ru", "Ru", "Ru", "Ru", "Ru", "Ru", "Ru", "Ru", "Ru", "Ru", "Ru", "Ru", "Ru", "Ru", "Ru", "Ru", "Ru", "Ru", "Ru", "Ru", "Ru", "Ru", "Ru", "Ru", "Ru", "Ru", "Ru", "Ru", "Ru", "Ru", "Ru", "Ru", "Ru", "Ru", "Ru", "Ru", "Ru", "Ru", "Ru", "Ru", "Ru", "Ru", "Ru", "Ru", "Ru", "Ru", "Ru", "Ru", "Ru", "Ru", "Ru", "Ru", "Ru", "Ru", "Ru", "Ru", "Ru", "Ru"], "positions_angstrom": [[0.0, 12.355, 5.596], [-4.118, 8.236, 5.596], [-4.118, 12.355, 5.596], [-4.118, 16.473, 5.596], [0.0, 4.118, 5.596], [0.0, 8.236, 5.596], [-2.059, 6.178, 5.5], [-2.059, 10.296, 5.5], [-6.177, 6.178, 5.5], [-6.177, 10.296, 5.5], [2.059, 6.178, 5.5], [-2.059, 2.06, 5.5], [-2.059, 6.177, 7.538], [-2.059, 10.296, 7.538], [-6.178, 6.177, 7.538], [-6.178, 10.296, 7.538], [2.059, 6.177, 7.538], [-2.059, 2.059, 7.538], [-4.118, 6.177, 7.538], [-4.118, 10.296, 7.538], [-4.118, 14.414, 7.538], [0.0, 2.059, 7.538], [0.0, 6.177, 7.538], [0.0, 10.296, 7.538], [-2.059, 4.118, 7.538], [-2.059, 8.237, 7.538], [-2.059, 12.355, 7.538], [-6.178, 8.237, 7.538], [2.059, 4.118, 7.538], [2.059, 8.237, 7.538], [-4.12, 4.156, 9.591], [-4.104, 8.274, 9.671], [-4.08, 12.343, 9.58], [-0.005, 0.012, 9.587], [-0.046, 4.095, 9.592], [0.002, 8.184, 9.609], [-2.054, 6.163, 9.68], [-2.238, 10.316, 9.629], [-6.173, 6.207, 9.616], [-6.181, 10.142, 9.62], [2.077, 6.332, 9.603], [-1.904, 2.003, 9.607], [-2.055, 6.113, 11.735], [-1.984, 10.35, 11.68], [-6.181, 6.271, 11.646], [-6.21, 10.394, 11.661], [2.095, 6.056, 11.637], [-2.159, 1.956, 11.651], [-4.171, 6.065, 11.762], [-4.114, 10.523, 11.855], [-4.072, 14.743, 11.774], [-0.061, 1.648, 11.81], [0.04, 6.004, 11.804], [-0.01, 10.323, 11.101], [-1.855, 3.987, 11.782], [-2.235, 8.245, 11.857], [-2.217, 12.481, 11.805], [-5.895, 8.334, 11.834], [-6.172, 12.351, 11.109], [1.835, 8.093, 11.867], [-7.064, 18.146, 14.182], [-8.014, 20.535, 14.125], [-8.866, 22.943, 14.014], [-2.43, 12.742, 14.004], [-3.544, 15.224, 13.994], [-4.367, 17.695, 13.985], [-5.412, 20.126, 14.015], [-6.32, 22.483, 14.283], [-7.205, 24.891, 14.019], [-1.728, 17.072, 14.009], [-2.693, 19.59, 14.117], [-3.685, 22.022, 14.003], [-4.651, 24.452, 14.117], [-9.695, 18.614, 14.213], [-0.046, 19.074, 14.008], [-1.03, 21.496, 14.102], [-6.111, 15.778, 14.012], [-5.823, 17.194, 16.184], [-6.806, 19.621, 16.177], [-7.806, 22.043, 16.238], [-9.493, 20.117, 16.189], [-2.222, 14.297, 16.094], [-3.187, 16.701, 16.105], [-4.161, 19.133, 16.148], [-5.084, 21.546, 16.219], [-6.095, 23.998, 16.211], [-0.512, 16.22, 16.12], [-1.495, 18.634, 16.132], [-2.451, 21.075, 16.174], [-3.408, 23.491, 16.13], [-8.502, 17.677, 16.255], [-7.078, 26.402, 16.183], [0.217, 20.582, 16.146], [-4.885, 14.774, 16.142], [-7.054, 18.14, 18.328], [-8.023, 20.563, 18.328], [-8.992, 22.985, 18.328], [-2.452, 12.811, 18.328], [-3.421, 15.233, 18.328], [-4.39, 17.656, 18.328], [-5.359, 20.078, 18.328], [-6.328, 22.501, 18.328], [-7.297, 24.923, 18.328], [-1.725, 17.171, 18.328], [-2.694, 19.594, 18.328], [-3.663, 22.016, 18.328], [-4.632, 24.439, 18.328], [-9.719, 18.625, 18.328], [-0.029, 19.109, 18.328], [-0.998, 21.532, 18.328], [-6.085, 15.718, 18.328], [-5.843, 17.171, 20.456], [-6.812, 19.594, 20.456], [-7.781, 22.016, 20.456], [-9.477, 20.078, 20.456], [-2.209, 14.264, 20.456], [-3.178, 16.687, 20.456], [-4.147, 19.109, 20.456], [-5.116, 21.532, 20.456], [-6.085, 23.954, 20.456], [-0.514, 16.202, 20.456], [-1.483, 18.625, 20.456], [-2.452, 21.047, 20.456], [-3.421, 23.47, 20.456], [-8.508, 17.656, 20.456], [-7.054, 26.377, 20.456], [0.213, 20.563, 20.456], [-4.874, 14.749, 20.456]]}, "notes_on_the_results": {"known_limit": "The size of a negative barrier is unsure. Such a value says only that this method finds no barrier, with r²SCAN+rVV10's Fermi level above even HSE06's bulk conduction edge. Electrons can then enter the ceramic and bend its bands over 1 to 3 nm, so the value depends on the depth at which it's read, which here is the middle of a thin slab. On TiO₂ and titanates, and less so on NaTaO₃ and WO₃, a negative value may come more from the line-up than from bending, as it depends on which atoms place the edge. Which atoms place the edge correctly wasn't established.", "warnings": ["The ceramic's top, from which the height is taken, is at its highest O, and 0.21 Å above the bare face's. Of the atoms in its outer 1 Å, 10 of 12 O have risen by 0.11 to 0.21 Å, 1 of 6 Sn has risen by 0.11 Å and 2 of 12 O have sunk by 0.54 to 0.55 Å. The rest have kept their heights within 0.1 Å."]}, "run_times": ["search of a film's placings with PET-MAD (128 atoms): 112 s on 16 vCPUs (AMD EPYC).", "r²SCAN+rVV10 relaxation of a slab, 5 runs (60 to 128 atoms): 47 to 376 s each on 16 vCPUs (AMD EPYC, Intel Xeon).", "r²SCAN+rVV10 levels of a slab (128 atoms): 170 s on 16 vCPUs (AMD EPYC)."]}